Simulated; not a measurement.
{"formula": "Mg2Ge", "space_group": "Fm-3m", "property": "relaxed structure and ground state", "method": {"name": "RPBE", "program": "dft", "in_general": "The crystal is relaxed with density functional theory in a plane-wave PAW code, using RPBE, a GGA functional, with spin. DFT starts from a learned potential's guess (PET-MAD or PET-OMat) where that lies near the starting structure, and from the starting structure too where the guess goes far. A few collinear magnetic orders are tried wherever a moment survives, and the relaxation keeps the starting symmetry unless such an order lowers it. All this is at 0 K, for perfectly ordered crystals, without zero-point energy, spin–orbit coupling, a Hubbard U or long-range dispersion forces."}, "structure": {"cell": {"a": 6.483}, "sites": [["Mg", "8c", 0.25, 0.25, 0.25], ["Ge", "4a", 0, 0, 0]], "relaxed_in": "RPBE", "starting_structure": "a measured one from the Crystallography Open Database", "before_relaxation": {"space_group": "Fm-3m", "cell": {"a": 6.378}, "sites": [["Mg", "8c", 0.25, 0.25, 0.25], ["Ge", "4a", 0, 0, 0]]}}, "values": {"volume_Å3_per_atom": 22.71, "density_g_per_cm3": 2.96, "formation_energy_eV_per_atom": -0.261, "band_gap_eV": 0.21, "least_direct_gap_eV": 0.89, "magnetic_order": "none"}, "measured": ["Measured at an unlisted temperature: a = 6.378 Å (Wyckoff, Crystal Structures, volume 1, 1963; COD 9009014). That cell is probably in the old kX units, and so may be 0.2% too short. The relaxed volume is 5.0% larger."], "notes_on_the_results": {"notes": ["Relaxed Mg₂Ge: space group Fm-3m, 3 atoms in the primitive cell, 22.71 Å³ per atom, 2.96 g/cm³", "Neighbours: Mg has 4 Ge at 2.81 Å and 6 Mg at 3.24 Å. Ge has 8 Mg at 2.81 Å [cube].", "Formation energy: −0.261 eV per atom, from hcp Mg (space group P6_3/mmc) and Ge (space group Fd-3m).", "Magnetism: no moments survive from a start with parallel spins.", "Band gap (RPBE): 0.21 eV, indirect, from Γ to X. The least direct gap is 0.89 eV, at Γ."]}, "run_times": {"this_calculation": ["The learned potential PET-MAD, first guess at the structure, which DFT may not use (3 atoms): 15 s on 4 vCPUs (AMD EPYC).", "RPBE single point, 4 runs (3 atoms): from 1 s (5×5×5 k-mesh, spin-polarised) to 3 s (6×6×6 k-mesh, spin-polarised, light settings) on 4 vCPUs (Intel Xeon), summing to 6 s.", "RPBE relaxation (3 atoms, 7×7×7 k-mesh, 5 steps): 3 s on 4 vCPUs (Intel Xeon).", "RPBE single point with band energies, 5 runs (3 atoms, 7×7×7 k-mesh): from 1 s (bands at 12 k-points) to 4 s (bands at 72 k-points) on 4 vCPUs (Intel Xeon), summing to 10 s.", "Together these used 2.3 vCPU-minutes."]}}